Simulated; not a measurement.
{"formula": "SrZrO3", "space_group": "I4/mcm", "property": "point defect", "of": {"defect": "La on Sr's site"}, "method": {"name": "HSE06 supercell at one k-point, with the atoms held where r²SCAN left them after a search in PBEsol, and corrected for its size", "program": "VASP 6.6.1, with our DFT code for the band gap and the permittivities, and pydefect 0.10.1 for the correction", "known_error": "Twenty donors' levels were 0.13 eV from measured ones on average, but the eight deeper than 0.1 eV were 0.3 off and the worst 1.2."}, "notes": ["Charges from +1 to −1 were calculated, in a supercell of 60 atoms whose images lie 10.0 Å apart. There, at one mean-value k-point, away from Γ, VASP relaxed eight defect structures with PBEsol, and then, with r²SCAN, the best at each charge that the defect held. A relaxation stops, often at its first step in the second functional, once it is predicted to gain under 4 meV more in the first or 8 meV in the second, and that gain is counted. One that runs out of steps may have up to 50 meV left. The size correction (after Kumagai and Oba) uses a static permittivity of 30 to 52 by axis.", "Only the nearest neighbours are listed, so longer bonds may be left out.", "The remaining notes are on the crystal's structure and ground state.", "A real form can lie above another if it is made at high pressure or temperature. DFT can also misrank two forms, as r²SCAN puts rutile above anatase, and hcp Co above bcc.", "The gap in r²SCAN is typically 20 to 30% too narrow, by our tests."], "caution": "Some of these results are doubtful; see the notes after them.", "values": {"host_band_gap_eV": 5.22, "stable_charges": null, "transition_levels": [{"charges": "+1/0", "above_valence_band_eV": null, "below_conduction_band_eV": null}]}, "structure": {"cell": {"a": 5.771, "c": 8.358}, "sites": [["Sr", "4b", 0, 0.5, 0.25], ["Zr", "4c", 0, 0, 0], ["O", "4a", 0, 0, 0.25], ["O", "8h", 0.192, 0.692, 0]], "relaxed_in": "r²SCAN", "starting_structure": "a calculated one from the Materials Project"}, "ground_state": {"method": "r²SCAN", "program": "our DFT code", "energy_above_hull_meV_per_atom": 10, "magnetic_order": "none"}, "notes_on_the_results": {"notes": ["The perfect crystal gains by a distortion that a defect or a carrier set off in another calculation, so it is probably unstable at 0 K, and these numbers are for the undistorted form.", "VASP then ran HSE06 on two of the defect's structures and on the perfect cell, with the atoms held. Those are the states that were stable in r²SCAN or might become so, and the hybrid hasn't tested any other charge. The valence-band top is the perfect cell's highest level, moved by r²SCAN's step from its k-point to the true top, and the gap of 5.2 eV is HSE06's by our DFT code.", "The study in r²SCAN has these doubts. At a charge of 0 the electron settles on La, whose empty 4f levels r²SCAN puts too low, so that charge's energy and levels aren't settled. The hybrid ran only on its structures, so a level beside a charge of 0 isn't settled here either.", "As the Fermi level rises through the gap, the defect's charge seems to go from +1 to 0. (+1/0) isn't settled: at a charge of 0, the study in r²SCAN, with self-interaction taken out, traps its electron, and the hybrid binds it less than that study does, and by under 0.6 eV if at all, on a structure from that study. It isn't known whether the defect can turn negative.", "Counting from the valence-band top, the study from r²SCAN's energies, in the same gap, has (+1/0) at 4.78 eV. That study's energy at a charge of 0 isn't plain r²SCAN's, whose self-interaction tends to spread a carrier. The trapped electron's energy is taken from its orbital, as calculated in the same structure without that carrier. Not all of that study's levels are settled.", "At a charge of +1, it has 8 O at 2.50 to 2.87 Å, where Sr had 8 O at 2.61 to 2.89 Å.", "With self-interaction taken out, the study in r²SCAN traps an electron 0.44 eV from the conduction-band bottom, at a charge of 0. Methods can differ by half an eV or more on such a carrier, even on one structure.", "Where La has a partly filled d or f shell, its levels are less sure, since its structures and spins are r²SCAN's, and a hybrid too can misplace such a shell. At a charge of −1 the extra electrons spread widely from each of the search's usual starting structures that settled in PBEsol, whose conduction band lies too low. So four distorted starting structures were relaxed again at a k-point where that band lies 0.14 eV higher. None gave a settled structure with those electrons localised in the gap. A DX centre isn't ruled out.", "These further numbers aren't settled. A state at a charge of 0 isn't counted, since a carrier is bound less than in r²SCAN with its self-interaction taken out. If it is counted, then by HSE06's own states, at +1 and 0, (+1/0) lies 0.31 eV inside the conduction band. The energy of so spread an electron depends on the cell. At its one k-point, the perfect crystal's lowest empty level lies 0.40 eV above the conduction-band bottom, and the electron gains up to 0.16 eV by exchange with itself.", "No starting structure put a second electron into the first one's distortion, so a state with two may lie lower than any here, which would deepen its level or add one.", "HSE06 often makes so wide a gap too narrow, by a few tenths of an eV or, in the widest, by over 2 eV, so levels may lie further from one edge or both than is given, and one just inside the true gap may be missed.", "The remaining notes are on the crystal's structure and ground state.", "The crystal lies 10 meV per atom above another structure of this formula, a measured one (COD 1528398) in space group Pnma."]}, "run_times": {"this_property": ["Our DFT code, r²SCAN single point (10 atoms, 75 k-points): 4 s on 4 vCPUs (AMD EPYC).", "Our DFT code, HSE06 single point with band energies (10 atoms, 75 k-points, bands at 3 k-points): 31 s on 16 vCPUs (AMD EPYC).", "Our DFT code, r²SCAN single point with band energies (10 atoms, 5×5×5 k-mesh, bands at 4 k-points): 5 s on 4 vCPUs (AMD EPYC).", "Our DFT code, r²SCAN DFPT Γ-point phonons, permittivity and Born charges with their ground state (10 atoms, 75 k-points, further k-points of its own for the field's response): 15 s on 16 vCPUs (AMD EPYC).", "pydefect, finite-size charge corrections, 17 runs: 2 to 3 s each on 4 vCPUs, summing to 37 s.", "Its runs, timed or not, include those on the perfect crystal, and the semilocal search for the defect's structures."]}}